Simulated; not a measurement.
{"formula": "BaSrAs", "space_group": "P3m1", "property": "Bader charges", "method": {"name": "r²SCAN+rVV10, with Bader's analysis of the density", "program": "our DFT code", "known_error": "In our tests on over 100 crystals, our DFT code's and VASP's mean charges of an element differed by 0.01 e in the median, and by about 0.3 e at most, in perchlorates, where our DFT code's match a calculation with all the electrons."}, "notes": ["A Bader charge is not an oxidation state: in a salt it's usually smaller, and in an alloy it also counts how the atoms share the space.", "Our own script averages the atoms' charges, and gives any maximum of the density on a bond between two like atoms of a non-metal or metalloid to those atoms.", "Electrons between the atoms, as in an electride, count as an atom's unless the density has a maximum there."], "caution": "The crystal's structure or ground state is in some doubt; see the notes after the results.", "values": {"mean_charges_e": {"Ba": 1.06, "Sr": 0.97, "As": -2.02}, "mean_basin_volumes_Å3": {"Ba": 46.3, "Sr": 47.6, "As": 51.7}}, "structure": {"cell": {"a": 4.625, "c": 7.856}, "sites": [["Ba", "1a", 0, 0, 0], ["Sr", "1b", "1/3", "2/3", 0.4249], ["As", "1c", "2/3", "1/3", 0.2257]], "relaxed_in": "r²SCAN+rVV10", "starting_structure": "a calculated one from the Alexandria database"}, "ground_state": {"method": "r²SCAN+rVV10", "program": "our DFT code", "energy_above_hull_meV_per_atom": 104, "magnetic_order": "none", "kind_of_order_is_decided_in_this_method": false}, "notes_on_the_results": {"notes": ["The remaining notes are on the crystal's structure and ground state.", "The magnetic order is undecided, since the lowest states are too close to rank with confidence."]}, "run_times": {"this_property": ["Our DFT code, r²SCAN+rVV10 single point with Bader charges (3 atoms, 1,944 k-points): 28 s on 4 vCPUs (AMD EPYC)."]}}